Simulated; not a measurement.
{"formula": "KYB12", "space_group": "Fm-3m", "property": "Bader charges", "method": {"name": "r²SCAN, with Bader's analysis of the density", "program": "our DFT code", "known_error": "In our tests on over 100 crystals, our DFT code's and VASP's mean charges of an element differed by 0.01 e in the median, and by about 0.3 e at most, in perchlorates, where our DFT code's match a calculation with all the electrons."}, "notes": ["A Bader charge is not an oxidation state: in a salt it's usually smaller, and in an alloy it also counts how the atoms share the space.", "Our own script averages the atoms' charges, and gives any maximum of the density on a bond between two like atoms of a non-metal or metalloid to those atoms.", "Electrons between the atoms, as in an electride, count as an atom's unless the density has a maximum there."], "caution": "The crystal's structure or ground state is in some doubt; see the notes after the results.", "values": {"mean_charges_e": {"K": 0.78, "Y": 2.12, "B": -0.24}, "mean_basin_volumes_Å3": {"K": 15.5, "Y": 15.2, "B": 9.3}}, "structure": {"cell": {"a": 8.295}, "sites": [["K", "4a", 0, 0, 0], ["Y", "4b", 0.5, 0.5, 0.5], ["B", "48g", 0.1011, 0.25, 0.25]], "relaxed_in": "r²SCAN", "starting_structure": "a calculated one from the Alexandria database"}, "ground_state": {"method": "r²SCAN", "program": "our DFT code", "energy_above_hull_meV_per_atom": 0, "magnetic_order": "none"}, "notes_on_the_results": {"notes": ["The remaining notes are on the crystal's structure and ground state.", "The ground state's bands, in r²SCAN, touch or overlap only slightly, and that functional can close a real gap."]}, "run_times": {"this_property": ["Our DFT code, r²SCAN single point with Bader charges (14 atoms, 9×9×9 k-mesh): 10 s on 4 vCPUs (AMD EPYC)."]}}